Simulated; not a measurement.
{"formula": "BaTe", "space_group": "Fm-3m", "property": "the gap and the moments in a hybrid functional", "method": {"name": "a hybrid functional, starting from the crystal as relaxed in r²SCAN+rVV10", "program": "dft", "settings": {"hybrid": "r2SCAN0"}, "run_in": "r²SCAN0", "as_run": ["The DFT code calculated the crystal as relaxed in r²SCAN+rVV10, with no atom moved, in r²SCAN0, which has 25% exact exchange at every range, with the rest of exchange and correlation from r²SCAN."], "in_general": "Bands and any moments are made self-consistent in the hybrid from the ground state's magnetic order, with atoms held and without spin–orbit coupling. The less a crystal screens, the more exact exchange it needs. In our tests against 125 nonmagnetic solids' measured gaps, HSE06 was mostly nearer where PBE0 gave under 5 eV, which averaged 0.5 too wide. PBE0 was nearer above. Beyond 6.5 eV both fell short. The DFT code gives the levels and the moments, and our own scripts find the band edges among them.", "caveats": ["Spin–orbit coupling, which is left out, may narrow this gap. In our tests on 257 tellurides, pooled over methods from PBE and r²SCAN to hybrids and G₀W₀, it took 0.2 eV off the gap in the median, and up to 0.6."]}, "notes": ["The DFT code calculated the crystal as relaxed in r²SCAN+rVV10, with no atom moved, in r²SCAN0, which has 25% exact exchange at every range, with the rest of exchange and correlation from r²SCAN."], "values": {"band_gap_by_r²SCAN0_in_eV": 3.17}, "structure": {"cell": {"a": 7.016}, "sites": [["Ba", "4a", 0, 0, 0], ["Te", "4b", 0.5, 0.5, 0.5]], "relaxed_in": "r²SCAN+rVV10", "starting_structure": "a measured one from the Crystallography Open Database"}, "notes_on_the_results": {"notes": ["Band gap (r²SCAN0): 3.17 eV, indirect, from Γ to X. The least direct gap is 3.59 eV, at X. Spin–orbit coupling, which is left out, may narrow this gap. In our tests on 257 tellurides, pooled over methods from PBE and r²SCAN to hybrids and G₀W₀, it took 0.2 eV off the gap in the median, and up to 0.6. r²SCAN+rVV10's own gap is 1.91 eV, and its least direct gap is 2.28 eV."]}, "run_times": {"this_calculation": ["r²SCAN0 single point with band energies (2 atoms, 5×5×5 k-mesh, bands at 1 k-point): 14 s on 16 vCPUs (Intel Xeon)."]}}